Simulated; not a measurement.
{"formula": "CaSi7N10", "space_group": "Pc", "property": "Seebeck coefficient against doping and temperature", "of": {"carriers": "holes"}, "method": {"name": "Boltzmann equation at a constant relaxation time, on r²SCAN's bands with spin–orbit coupling", "program": "The DFT code and BoltzTraP2 26.3.1", "known_error": "In our only tests with gaps over 1 eV in r²SCAN, on three oxides and TiCoSb, whose gaps reach 2.2 eV, it fell short of all 14 measured coefficients, typically by a third."}, "notes": ["BoltzTraP2 interpolated the bands from 175 k-points that symmetry leaves distinct, and misses further points near the edges by about 3 meV.", "Each mass is that of one parabolic band with as many holes and the same conductivity or Seebeck coefficient.", "The values without an axis are for grains of all orientations side by side. In so low a symmetry the axes are the conductivity's principal ones, which are found anew at each doping and temperature.", "While one sign of carrier conducts, the coefficient depends on how the relaxation time changes with energy, and not on its length. The second set of values has scattering in proportion to the density of states, which in doped crystals missed measurements by more, nearly always falling short, and sometimes had the wrong sign.", "Doping only moves the Fermi level in the static crystal's bands, which is crude at 10²¹ per cm³. Phonon drag and polarons are left out, and whether the crystal can be so doped or so heated isn't calculated.", "The remaining notes are on the crystal's structure and ground state.", "The gap in r²SCAN is typically 20 to 30% too narrow, by our tests."], "caution": "Some of these results are doubtful; see the notes after them.", "values": {"net_doping_per_cm3": [1e+18, 1e+19, 1e+20, 1e+21], "seebeck_coefficient_microvolt_per_K": {"300 K": [683, 484, 289, 110], "600 K": [761, 562, 365, 172], "900 K": [804, 605, 407, 212]}, "seebeck_coefficient_with_scattering_by_density_of_states_microvolt_per_K": {"300 K": [606, 408, 217, 61], "600 K": [714, 516, 320, 139], "900 K": [776, 578, 381, 193]}, "seebeck_coefficient_by_axis_microvolt_per_K": {"best conducting": {"300 K": [658, 460, 265, 127], "600 K": [774, 576, 378, 182], "900 K": [806, 608, 410, 212]}, "second": {"300 K": [702, 504, 308, 85], "600 K": [743, 545, 347, 159], "900 K": [803, 605, 408, 218]}, "third": {"300 K": [698, 500, 305, 116], "600 K": [765, 566, 368, 172], "900 K": [798, 600, 402, 204]}}, "conductivity_over_relaxation_time_1e18_per_ohm_m_s": {"300 K": [0.0077, 0.077, 0.74, 5.5], "600 K": [0.0046, 0.046, 0.45, 3.9], "900 K": [0.0034, 0.034, 0.34, 3.1]}, "conductivity_over_relaxation_time_by_axis_1e18_per_ohm_m_s": {"best conducting": {"300 K": [0.0099, 0.099, 0.93, 6.9], "600 K": [0.0057, 0.057, 0.56, 5.1], "900 K": [0.0044, 0.044, 0.44, 4.1]}, "second": {"300 K": [0.0083, 0.083, 0.82, 5.8], "600 K": [0.0049, 0.049, 0.48, 3.8], "900 K": [0.0035, 0.035, 0.35, 3.1]}, "third": {"300 K": [0.0049, 0.049, 0.48, 3.9], "600 K": [0.0032, 0.032, 0.31, 2.7], "900 K": [0.0024, 0.024, 0.24, 2.1]}}, "fermi_level_below_the_valence_band_top_eV": {"300 K": [-0.15, -0.09, -0.02, 0.05], "600 K": [-0.36, -0.24, -0.12, 0.01], "900 K": [-0.58, -0.41, -0.23, -0.04]}, "conductivity_mass_in_electron_masses": {"300 K": [3.6, 3.7, 3.8, 5.1], "600 K": [6.1, 6.1, 6.2, 7.3], "900 K": [8.2, 8.2, 8.3, 9.1]}, "seebeck_mass_in_electron_masses": {"300 K": [4.3, 4.3, 4.3, 4.0], "600 K": [4.0, 4.0, 3.9, 3.8], "900 K": [3.7, 3.7, 3.7, 3.5]}, "highest_power_factor_over_relaxation_time_1e10_W_per_m_K2_s": {"300 K": 8.4, "600 K": 12, "900 K": 14}, "doping_at_that_power_factor_per_cm3": {"300 K": 4e+20, "600 K": 8e+20, "900 K": 1e+21}, "seebeck_coefficient_at_that_power_factor_microvolt_per_K": {"300 K": 178, "600 K": 188, "900 K": 212}, "gap_of_these_bands_eV": 4.3}, "structure": {"cell": {"a": 6.811, "b": 6.754, "c": 9.602, "beta": 105.55}, "sites": [["Ca", "2a", -0.0026, 0.0087, -0.0032], ["Si", "2a", 0.0594, 0.3735, 0.3113], ["Si", "2a", 0.246, 0.369, 0.63], ["Si", "2a", 0.3701, 0.0238, 0.2949], ["Si", "2a", 0.4254, 0.371, 0.9337], ["Si", "2a", 0.5564, 0.0251, 0.6047], ["Si", "2a", 0.6133, 0.3791, 0.238], ["Si", "2a", 0.7995, 0.3963, 0.5471], ["N", "2a", 0.0244, 0.3765, 0.4896], ["N", "2a", 0.1563, 0.1502, 0.288], ["N", "2a", 0.2079, 0.4214, 0.7975], ["N", "2a", 0.3408, 0.1339, 0.6449], ["N", "2a", 0.413, 0.4613, 0.098], ["N", "2a", 0.4565, 0.1182, 0.95], ["N", "2a", 0.5868, 0.1298, 0.2555], ["N", "2a", 0.6231, 0.4979, 0.397], ["N", "2a", 0.7522, 0.1641, 0.5928], ["N", "2a", 0.8312, 0.4229, 0.1831]], "relaxed_in": "r²SCAN", "starting_structure": "a calculated one from the Materials Project"}, "ground_state": {"method": "r²SCAN", "program": "dft", "energy_above_hull_meV_per_atom": 54, "magnetic_order": "none"}, "notes_on_the_results": {"notes": ["The bands have a gap of 4.30 eV, against a gap of 4.30 eV without spin–orbit coupling.", "Within 0.3 eV of their top, the valence bands have maxima at a point near k = (0.5, 0.4, 0) (2 valleys), at the zone-boundary point k = (0.5, 0, 0) (one valley, 0.01 eV lower), at the zone-boundary point k = (0.5, 0, −0.5) (one valley, in one spin–orbit branch, 0.10 eV lower), at a point near k = (0.35, 0.5, −0.4) (one valley, 0.20 eV lower) and further off at other points. Here k is in the reciprocal axes of the conventional cell. Valleys with a barrier of under 15 meV between them count as one. Where the coupling parts the spins, a valley that is named for a point may lie beside it.", "The highest power factor is sought among the dopings of 10¹⁷ to 10²¹ per cm³ that give the coefficient the carriers' own sign, and leave the Fermi level within 0.5 eV of the gap. At 900 K it is still rising at one of those limits."]}, "run_times": {"this_property": ["r²SCAN+SOC single point with band energies, 3 runs (36 atoms, 24 k-points): from 42 s (bands at 47 k-points) to 3.7 min (bands at 136 k-points) on 16 vCPUs, summing to 6.1 min.", "BoltzTraP2, band interpolation and Boltzmann transport (36 atoms, 36 bands, 175 irreducible k-points): 6 s on 4 vCPUs (Intel Xeon).", "BoltzTraP2, band interpolation and search for valleys (36 atoms, 36 bands, 175 irreducible k-points): 2 s on 4 vCPUs (Intel Xeon).", "Together these used 99 vCPU-minutes."]}}